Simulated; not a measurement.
{"formula": "Ba2AlSbTe5", "space_group": "Pnma", "property": "spin–orbit splittings at the band edges", "method": {"name": "r²SCAN with spin–orbit coupling", "program": "dft", "known_error": "In our tests on 11 semiconductors with no atom heavier than tellurium, r²SCAN's split-off energies were typically 5% under the measured ones (in Carrier and Wei, arXiv:cond-mat/0403409), while its gaps are usually too narrow, and its spin splittings have had only one test against measurement (Sakano et al., arXiv:1205.3005)."}, "notes": ["The bands, and so the gap, were made self-consistent with spin–orbit coupling, with no atom moved.", "The crystal has an inversion, which with time reversal keeps every level twofold, so no band's spins are split.", "Coordinates of k are in the reciprocal axes of the conventional cell.", "The remaining notes are on the crystal's structure and ground state.", "The gap in r²SCAN+rVV10 is typically 20 to 30% too narrow, by our tests.", "With spin–orbit coupling a gap in r²SCAN+rVV10 is usually too narrow, so it needn't be nearer the real one than the gap without."], "caution": "The crystal's structure or ground state is in some doubt; see the notes after the results.", "values": {"r²SCAN_gap_without_the_coupling_eV": 1.74, "r²SCAN_gap_with_the_coupling_eV": 1.57, "valence_top_at": "near k = (0, 0.5, 0.21)", "conduction_bottom_at": "near k = (0.5, 0.42, 0)", "valence_spin_splitting_meV": 0, "valence_spin_splitting_coefficient_α_eV_Å": 0, "conduction_spin_splitting_meV": 0, "conduction_spin_splitting_coefficient_α_eV_Å": 0}, "structure": {"cell": {"a": 13.664, "b": 9.647, "c": 9.878}, "sites": [["Ba", "8d", 0.1744, 0.0079, 0.1225], ["Al", "4c", 0.3991, 0.25, 0.3331], ["Sb", "4c", 0.4672, 0.25, 0.9836], ["Te", "4c", 0.0071, 0.25, 0.9544], ["Te", "4c", 0.2148, 0.25, 0.3927], ["Te", "4c", 0.2771, 0.25, 0.8788], ["Te", "8d", 0.0608, 0.5337, 0.6794]], "relaxed_in": "r²SCAN+rVV10", "starting_structure": "a guess, made by putting other elements into another crystal's structure, and relaxing or resizing it with learned potentials"}, "ground_state": {"method": "r²SCAN+rVV10", "program": "dft", "energy_above_hull_meV_per_atom": 0, "magnetic_order": "none"}, "notes_on_the_results": {"notes": ["Without the coupling, neither edge is a threefold level that lies clear of the other bands, so no split-off energy is given.", "The remaining notes are on the crystal's structure and ground state.", "The ground state's band edges weren't searched for again with spin–orbit coupling, so its gap with that may be too wide."]}, "run_times": {"this_property": ["r²SCAN single point (36 atoms, 8 k-points): 35 s on 4 vCPUs (Intel Xeon).", "r²SCAN single point (36 atoms, 36 k-points): 22 s on 16 vCPUs (AMD EPYC).", "r²SCAN single point with band energies, 4 runs (36 atoms, 8 k-points): from 17 s (bands at 7 k-points) to 1.8 min (bands at 53 k-points) on 16 vCPUs, summing to 4.2 min.", "r²SCAN+SOC single point with band energies (36 atoms, 8 k-points, with a search for the band edges over many further k-points): 74 s on 16 vCPUs (AMD EPYC).", "Together these used 95 vCPU-minutes."]}}